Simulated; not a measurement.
{"formula": "CaY2Te3", "space_group": "Immm", "property": "optical response and colour of a metal", "method": {"name": "r²SCAN+rVV10", "program": "dft", "known_error": "In our tests on 21 metals, its reflectance near 633 nm missed the measured one by 4 percentage points in the median, but by 19 to 28 in copper, TiN and AuAl₂, and in an earlier test by 38 in VN."}, "notes": ["The spectrum is that of independent particles, without local fields or spin–orbit coupling. The free electrons' damping isn't calculated, but taken as 0.1 eV. The transitions between bands are smeared by 0.1 eV, and their lifetimes, which would smooth peaks and dips, are left out.", "A reflectance is a flat surface's at normal incidence, and the colour is that of its mirror reflection in daylight. They and ε are means over polarisations. The film is free-standing and has that mean ε, and the sunlight is AM1.5G. The sphere is far smaller than the wavelength, and a value for a range is a mean over photon energy. The dip is the lowest clear local minimum from 390 to 750 nm, and its place is only rough.", "The lowest plasmon is taken as the first energy at which ε₁ rises through zero with an ε₂ under 2, or under 5 if that zero is sharp. The strongest peak of energy loss can lie far higher."], "caution": "The crystal's structure or ground state is in some doubt; see the notes after the results.", "values": {"unscreened_plasma_energy_of_free_electrons_eV": 4.42, "least_unscreened_plasma_energy_over_polarisations_eV": 3.7, "polarisation_of_plasmon_and_onset": "along a", "lowest_plasmon_eV": 1.81, "interband_onset_eV": null, "width_of_clear_window_above_plasmon_eV": 0.0, "reflectance_percent": {"450 nm": 16, "550 nm": 10, "633 nm": 13, "650 nm": 16}, "permittivity_at_633_nm": {"ε1": 0.91, "ε2": 2.0}, "dip_in_reflectance": {"wavelength_nm": 550, "reflectance_percent": 10}, "interband_ε2": {"0.5 eV": 11, "0.75 eV": 18, "1 eV": 4.4, "1.25 eV": 2.2, "1.5 eV": 1.6, "2 eV": 1.8, "3 eV": 2.0, "5 eV": 7.7}, "colour_CIELAB": {"L*": 39, "a*": 11, "b*": -13, "C*": 17}, "sunlight_absorbed_by_an_opaque_piece_percent": 54, "daylight_through_a_10_nm_film_percent": 82, "width_of_hyperbolic_range_eV": 0.0, "absorption_of_a_small_sphere_in_water_um2_per_um3": {"400 to 700 nm": 11, "700 to 1350 nm": 28}, "mean_interband_ε2_from_800_to_2500_nm": 7.6}, "structure": {"cell": {"a": 4.362, "b": 6.187, "c": 13.16}, "sites": [["Ca", "2a", 0, 0, 0], ["Y", "4i", 0, 0, 0.3357], ["Te", "2d", 0.5, 0, 0.5], ["Te", "4j", 0.5, 0, 0.1682]], "relaxed_in": "r²SCAN+rVV10", "starting_structure": "a calculated one from the Alexandria database"}, "ground_state": {"method": "r²SCAN+rVV10", "program": "dft", "energy_above_hull_meV_per_atom": 35, "magnetic_order": "none"}, "notes_on_the_results": {"notes": ["The free electrons' plasma energy is 4.42 eV (4.8 along a, 4.7 along b and 3.7 along c). The plasmon is given for light polarised along a, where the crystal conducts best. With the transitions between bands, the lowest plasmon lies at 1.81 eV, where that polarisation's ε₁ rises through zero and ε₂, with the free electrons' part, is 1.8. By axis, the lowest plasmons are: 1.81 eV along a, 1.73 eV along b and none under 8 eV (a zero at 1.92 eV is too damped) along c.", "Up to 8 eV, the mean ε₂ of the transitions between bands has local peaks of 21 at 0.7 eV and 9.2 at 5.8 eV. For light polarised along a, the ε₂ of the transitions between bands is already over 1 at 0.3 eV, the lowest energy that is looked at, so no onset is given. It is over 1 at the plasmon, so no clear window, in which it would stay under 1, opens there.", "At 633 nm, depending on the polarisation, it reflects 12% along a, 11% along b and 18% along c, a contrast of 7 points.", "Between 0.5 and 5 eV, a small sphere of it in water absorbs with its most prominent peak at 1.52 eV, where its cross-section for each volume is 69 μm² per μm³ and ε is −3.5 + 1.6i for the polarisation that absorbs most. The sphere's plasmon needs ε₁ near −3.5 and a small ε₂.", "From 6.59 eV to 7.04 eV, ε₁ is negative for one polarisation and positive for another, and that is the widest of several such stretches. But to count as hyperbolic it has to be larger in size than ε₂ in both, and no such range is 0.05 eV wide. Within that stretch it comes nearest at 6.76 eV, where ε is −0.64 + 7.1i along a, 0.50 + 6.8i along b and −0.59 + 7.0i along c.", "The remaining notes are on the crystal's structure and ground state.", "Another structure of this formula, one from OQMD in space group P-3m1, lies 16 meV per atom below the crystal."]}, "run_times": {"this_property": ["r²SCAN+rVV10 single point with independent-particle optics (6 atoms, 320 k-points, 160-point k-mesh for the optics, 106 bands, k·p interpolation between the k-points): 2.0 min on 4 vCPUs (Intel Xeon)."]}}